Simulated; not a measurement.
{"material": "amorphous SiO₂/largely crystalline HfO₂ with an oxide layer of 50% Be and 50% Ga", "family": "dipole layers between amorphous silica and largely crystalline hafnia", "design": {"dopant": "Be", "codopant": "Ga", "share": 50}, "added_cations_1e14_per_cm2": {"Be": 3.63, "Ga": 3.63}, "method": "Learned potentials made this structure. NEP89 quenched the two films, and PET-MAD relaxed them, and then, with every mass set to 25 u, melted the middle of the stack at 5000 K, held it at 3200 K for 4.5 ps, cooled it to 1400 K in 9 ps and then to 100 K, and relaxed it. r²SCAN at 500 eV (PAW, Γ point, dipole correction) then relaxed it for up to 12 steps, towards 0.12 eV/Å. Atoms tagged 0 stayed where the potentials put them, and those tagged 2 moved as one body. The undoped stacks' and crystalline oxides' values were calculated beforehand in the DFT code, with the same PAW files. A threshold shift is the vacuum step of a blank, which is the same stack with a layer of HfO₂, less this stack's.", "check_against_measurements": "This method missed its check: for six elements, differences between mean shifts were 0.32 V off, where 0.25 was allowed and predicting no change gives 0.44. That supports a large change's direction, and not its size. The other quantities are unchecked. No measured shift was compared for Be. No measured shift was compared for Ga.", "limits": "There is no silicon channel, gate metal or fixed charge, and the layer was put at the interface by hand. The potentials have no explicit long-range electrostatics. PET-MAD's energies favour large dipoles more than r²SCAN's do, so it probably exaggerates differences between layers. The slab's free faces can set its gap. The melt's height is fixed by an assumed volume for each oxide, which the added thickness mostly repeats.", "note": "This is one small glass. Its step scatters from glass to glass by 0.6 to 1.2 V, depending on the layer, so only the mean of many is a prediction. A state's shares are as the DFT code divides it among the atoms, and another division would give other shares.", "zero_of_the_shifts": "The blank only adds HfO₂ to HfO₂, which should shift nothing, yet its vacuum step lies 0.26 ± 0.05 V from that of the stack with no layer, for an unknown cause. So the zero of these shifts is unsure by about that much, and those from the blank were mostly more negative than the measured ones.", "threshold_shift_of_all_cells_V": {"mean": 0.03, "standard_error": 0.076, "cells": 126, "mean_from_the_stack_with_no_layer": 0.293}, "r2SCAN": {"vacuum_step_hafnia_less_silica_eV": -2.298, "slab_gap_eV": 3.738, "highest_filled_state_shares": {"Si": 0.02, "O": 0.93, "Hf": 0.01, "Be": 0.03, "Ga": 0.01}, "lowest_empty_state_shares": {"Si": 0.0, "O": 0.39, "Hf": 0.61, "Be": 0.0, "Ga": 0.0}, "threshold_shift_V": 0.52, "largest_force_left_eV_per_angstrom": 0.433, "dopants": {"Be": {"effective_coordination_number": 3.31, "oxygen_bond_angstrom": 1.591, "share_of_its_oxygens_on_Si": 0.5, "share_of_its_oxygens_on_Hf": 0.42}, "Ga": {"effective_coordination_number": 4.4, "oxygen_bond_angstrom": 1.897, "share_of_its_oxygens_on_Si": 0.57, "share_of_its_oxygens_on_Hf": 0.36}}, "Si_O_Si_bridges": 41, "oxygens_on_one_Si": 14, "O_O_bonds": 0}, "structure_from_the_learned_potentials": {"cell_angstrom": [10.5, 10.5, 28.0], "elements": "Si O O Si O O O O O O O O O O Si O O O O Si O Si O Si O O O Si O O Si O Si Si O O O O O Si O O Si Si Si Si Si O O O O O O Si Si O O O Si Si Si Si O O O O O O Si Si O O O O O Hf O O Hf Hf O O O Hf Hf O Hf O Hf O O Hf O O O O O O O O O O Hf Hf O Hf O Hf Hf Hf O O Hf O O O O O O O O Hf O O O O O O Hf O O Hf O Hf Hf O Hf O Hf Hf Hf O O O Be Be O Ga O Ga Ga O O O O O Be O O O Be Ga", "tags": "011000001100101101111111010100100110011011101011111001101100001100000110122221121212221222111222221221211121111121112211121121211222111122212122111111111111111111", "positions_angstrom": [[5.218, 5.362, 7.94], [2.203, 6.475, 11.417], [8.247, 3.582, 9.302], [4.324, 3.213, 6.051], [1.137, 1.319, 5.867], [6.629, 0.207, 6.069], [0.399, 10.289, 8.021], [4.559, 6.758, 7.381], [2.671, 4.295, 10.022], [2.726, 3.051, 14.69], [2.836, 3.386, 5.409], [2.194, 7.564, 6.597], [0.846, 8.196, 9.955], [7.838, 1.337, 8.187], [1.425, 3.627, 9.211], [8.277, 6.088, 9.701], [4.456, 1.588, 6.18], [9.193, 9.487, 9.84], [6.394, 7.667, 10.793], [9.931, 5.648, 15.35], [5.583, 5.542, 9.469], [4.104, 10.122, 9.285], [2.943, 0.692, 9.571], [5.618, 4.903, 12.759], [0.028, 6.51, 5.449], [0.718, 0.145, 11.054], [10.154, 7.907, 7.602], [1.08, 7.659, 11.525], [5.563, 3.87, 5.175], [4.366, 4.037, 7.474], [1.258, 3.414, 13.959], [4.326, 9.26, 6.228], [7.028, 4.199, 5.877], [9.15, 4.9, 9.026], [1.849, 8.782, 12.503], [3.38, 8.829, 8.593], [7.637, 2.713, 6.085], [4.944, 10.038, 10.699], [2.516, 1.494, 12.111], [1.472, 2.885, 6.146], [4.142, 4.782, 12.135], [7.027, 10.162, 11.904], [5.904, 0.762, 11.49], [0.607, 7.782, 6.279], [2.636, 4.932, 11.545], [0.201, 0.11, 6.4], [9.55, 0.031, 11.061], [6.77, 5.165, 11.655], [0.44, 4.476, 14.899], [8.75, 5.872, 14.231], [5.075, 8.723, 13.008], [1.792, 2.91, 7.737], [9.182, 0.542, 6.088], [6.781, 6.195, 10.39], [7.842, 2.06, 9.624], [9.522, 5.233, 7.498], [6.408, 1.85, 10.384], [0.982, 2.348, 10.049], [10.381, 8.952, 8.834], [7.81, 1.194, 6.585], [5.103, 0.162, 6.621], [3.623, 8.076, 7.168], [0.194, 4.659, 9.496], [8.927, 1.449, 10.644], [5.194, 0.178, 8.229], [0.514, 9.245, 5.564], [6.644, 5.122, 7.172], [0.252, 3.848, 5.672], [9.777, 5.136, 5.911], [1.898, 1.212, 10.67], [1.616, 4.182, 12.56], [8.309, 4.967, 5.189], [10.378, 1.59, 18.481], [5.464, 8.382, 21.0], [5.465, 5.663, 20.816], [1.967, 6.918, 22.398], [1.966, 5.664, 20.816], [2.637, 0.077, 14.182], [6.962, 8.353, 17.41], [5.462, 1.662, 22.389], [7.365, 1.163, 17.66], [3.712, 0.369, 22.754], [3.671, 10.059, 19.003], [7.213, 9.5, 21.286], [0.214, 4.255, 21.303], [1.961, 3.137, 21.007], [3.685, 8.666, 17.106], [7.21, 2.81, 22.823], [8.96, 1.662, 22.392], [8.963, 3.141, 21.011], [8.954, 9.157, 17.312], [3.693, 3.254, 16.679], [7.225, 4.353, 19.182], [7.213, 8.064, 22.82], [1.957, 0.414, 20.802], [8.968, 5.668, 20.822], [8.96, 0.415, 20.803], [1.966, 8.384, 20.999], [6.824, 7.306, 15.784], [0.211, 2.809, 22.825], [5.462, 0.411, 20.802], [7.961, 8.244, 13.368], [3.713, 4.252, 21.296], [1.791, 0.484, 18.629], [0.296, 4.214, 19.019], [5.592, 5.535, 18.605], [3.715, 8.066, 22.818], [1.935, 5.619, 18.592], [6.971, 4.923, 15.255], [8.929, 5.403, 18.643], [7.15, 9.678, 19.218], [2.409, 4.787, 16.932], [5.464, 6.916, 22.398], [7.462, 6.779, 18.53], [7.478, 0.099, 14.58], [4.726, 2.228, 18.117], [7.21, 0.368, 22.759], [3.717, 5.621, 22.771], [9.539, 10.261, 12.674], [5.482, 9.828, 17.041], [2.098, 2.319, 17.815], [3.714, 9.501, 21.282], [3.765, 4.788, 19.178], [8.988, 5.188, 16.648], [7.214, 5.621, 22.776], [5.437, 4.659, 16.751], [8.964, 8.387, 21.008], [2.281, 7.478, 17.982], [8.9, 0.235, 18.633], [5.464, 3.136, 21.004], [0.222, 5.622, 22.779], [1.96, 1.662, 22.39], [4.755, 1.839, 15.46], [5.524, 0.593, 18.668], [6.752, 1.479, 15.657], [5.061, 7.41, 18.013], [0.215, 9.502, 21.284], [0.209, 0.368, 22.759], [8.966, 6.919, 22.404], [0.371, 8.24, 17.368], [7.213, 4.255, 21.301], [0.235, 9.638, 19.148], [3.711, 2.81, 22.82], [0.218, 8.065, 22.818], [8.04, 9.873, 13.267], [5.932, 8.881, 11.569], [10.236, 7.195, 12.258], [3.709, 1.597, 13.821], [3.603, 8.14, 15.285], [6.322, 7.84, 14.059], [1.043, 0.411, 13.118], [5.734, 6.101, 13.876], [1.802, 9.785, 17.037], [7.716, 3.14, 15.611], [5.141, 1.412, 12.704], [0.139, 7.049, 15.794], [0.692, 2.871, 18.284], [10.477, 6.733, 18.621], [6.114, 3.773, 13.795], [0.445, 2.032, 13.803], [9.022, 7.138, 13.171], [3.324, 8.902, 13.641]]}, "structure_after_r2SCAN": {"cell_angstrom": [10.5, 10.5, 28.0], "elements": "Si O O Si O O O O O O O O O O Si O O O O Si O Si O Si O O O Si O O Si O Si Si O O O O O Si O O Si Si Si Si Si O O O O O O Si Si O O O Si Si Si Si O O O O O O Si Si O O O O O Hf O O Hf Hf O O O Hf Hf O Hf O Hf O O Hf O O O O O O O O O O Hf Hf O Hf O Hf Hf Hf O O Hf O O O O O O O O Hf O O O O O O Hf O O Hf O Hf Hf O Hf O Hf Hf Hf O O O Be Be O Ga O Ga Ga O O O O O Be O O O Be Ga", "tags": "011000001100101101111111010100100110011011101011111001101100001100000110122221121212221222111222221221211121111121112211121121211222111122212122111111111111111111", "positions_angstrom": [[5.218, 5.362, 7.94], [2.278, 6.405, 11.324], [8.245, 3.575, 9.352], [4.324, 3.213, 6.051], [1.137, 1.319, 5.867], [6.629, 0.207, 6.069], [0.399, 10.289, 8.021], [4.559, 6.758, 7.381], [2.686, 4.288, 9.858], [2.78, 2.842, 14.457], [2.836, 3.386, 5.409], [2.194, 7.564, 6.597], [0.862, 8.164, 9.905], [7.838, 1.337, 8.187], [1.392, 3.61, 9.172], [8.279, 6.119, 9.624], [4.456, 1.588, 6.18], [9.224, 9.487, 9.839], [6.312, 7.875, 10.162], [9.873, 5.257, 14.97], [5.602, 5.44, 9.47], [4.077, 10.147, 9.253], [2.861, 0.672, 9.424], [5.611, 4.862, 12.518], [0.028, 6.51, 5.449], [0.82, 0.184, 11.119], [10.154, 7.907, 7.602], [1.031, 7.46, 11.389], [5.563, 3.87, 5.175], [4.366, 4.037, 7.474], [1.33, 3.136, 13.693], [4.326, 9.26, 6.228], [7.028, 4.199, 5.877], [9.141, 4.892, 9.017], [1.664, 8.562, 12.484], [3.38, 8.829, 8.593], [7.637, 2.713, 6.085], [4.863, 10.106, 10.719], [2.953, 1.651, 11.859], [1.472, 2.885, 6.146], [4.175, 4.63, 11.89], [7.075, 9.965, 11.732], [5.992, 0.645, 11.5], [0.607, 7.782, 6.279], [2.662, 4.839, 11.394], [0.201, 0.11, 6.4], [9.619, 0.013, 11.04], [6.721, 5.684, 11.661], [0.381, 4.064, 14.64], [8.724, 5.436, 13.822], [5.078, 8.343, 12.667], [1.792, 2.91, 7.737], [9.182, 0.542, 6.088], [6.76, 6.358, 10.189], [7.862, 2.036, 9.64], [9.522, 5.233, 7.498], [6.45, 1.808, 10.458], [0.981, 2.358, 10.075], [10.381, 8.952, 8.834], [7.81, 1.194, 6.585], [5.103, 0.162, 6.621], [3.623, 8.076, 7.168], [0.179, 4.65, 9.498], [8.963, 1.421, 10.662], [5.194, 0.178, 8.229], [0.514, 9.245, 5.564], [6.644, 5.122, 7.172], [0.252, 3.848, 5.672], [9.777, 5.136, 5.911], [1.996, 1.269, 10.646], [1.638, 4.063, 12.38], [8.309, 4.967, 5.189], [10.333, 1.186, 18.044], [5.445, 7.932, 20.58], [5.446, 5.213, 20.395], [1.948, 6.467, 21.977], [1.947, 5.214, 20.395], [2.713, -0.17, 13.841], [6.957, 7.98, 16.997], [5.443, 1.212, 21.968], [7.284, 0.747, 17.23], [3.693, -0.081, 22.333], [3.631, 9.611, 18.596], [7.194, 9.049, 20.866], [0.195, 3.804, 20.883], [1.942, 2.687, 20.586], [3.654, 8.266, 16.751], [7.191, 2.359, 22.403], [8.942, 1.212, 21.971], [8.944, 2.69, 20.59], [8.946, 8.78, 16.914], [3.689, 2.933, 16.491], [7.212, 3.936, 18.774], [7.194, 7.613, 22.399], [1.938, -0.037, 20.382], [8.948, 5.218, 20.401], [8.941, -0.035, 20.382], [1.946, 7.934, 20.579], [7.002, 6.887, 15.437], [0.192, 2.358, 22.404], [5.443, -0.039, 20.381], [7.902, 7.818, 12.924], [3.694, 3.802, 20.875], [1.759, 0.078, 18.217], [0.247, 3.796, 18.62], [5.593, 5.159, 18.213], [3.696, 7.615, 22.398], [1.874, 5.234, 18.203], [6.989, 4.464, 14.885], [8.89, 5.002, 18.234], [7.135, 9.277, 18.816], [2.324, 4.431, 16.559], [5.445, 6.465, 21.978], [7.443, 6.395, 18.156], [7.404, -0.627, 14.414], [4.643, 1.844, 17.97], [7.191, -0.083, 22.338], [3.698, 5.17, 22.35], [9.557, 9.986, 12.592], [5.441, 9.427, 16.624], [2.06, 1.94, 17.479], [3.695, 9.05, 20.862], [3.745, 4.365, 18.73], [8.891, 4.759, 16.233], [7.196, 5.17, 22.356], [5.452, 4.24, 16.418], [8.946, 7.936, 20.588], [2.239, 7.09, 17.61], [8.851, -0.147, 18.194], [5.445, 2.686, 20.584], [0.203, 5.171, 22.358], [1.941, 1.212, 21.97], [4.636, 1.473, 15.346], [5.481, 0.181, 18.266], [6.6, 0.949, 15.183], [5.059, 7.01, 17.583], [0.196, 9.052, 20.864], [0.19, -0.083, 22.339], [8.948, 6.469, 21.984], [0.339, 7.855, 16.97], [7.194, 3.804, 20.88], [0.215, 9.234, 18.742], [3.692, 2.359, 22.399], [0.199, 7.615, 22.397], [8.037, 9.414, 13.031], [5.921, 8.784, 11.317], [10.204, 6.837, 11.987], [3.714, 1.405, 13.587], [3.593, 7.801, 14.92], [6.318, 7.466, 13.774], [0.979, -0.064, 13.052], [5.511, 5.769, 13.882], [1.761, 9.395, 16.62], [7.569, 2.607, 15.152], [5.464, 1.056, 12.972], [0.056, 6.667, 15.405], [0.647, 2.467, 17.876], [10.428, 6.332, 18.202], [6.333, 3.602, 13.184], [0.606, 1.709, 13.477], [8.936, 6.694, 12.785], [3.355, 8.627, 13.329]]}, "run_times": ["melt and quench of 2 cells with the learned potential PET-MAD, 64 runs (162 atoms): 2,162 to 5,181 s each on 4 vCPUs (AMD EPYC, Intel Xeon).", "r²SCAN relaxation, 127 runs (162 atoms): 99 to 544 s each on 16 vCPUs (AMD EPYC, Intel Xeon).", "HSE06 single point, 4 runs (162 atoms): 390 to 727 s each on 16 vCPUs (AMD EPYC, Intel Xeon)."]}